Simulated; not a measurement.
{"formula": "BaGaNbO5", "space_group": "C2/c", "property": "band gap", "method": {"name": "HSE06, without phonons or spin–orbit coupling, but for the values that name the coupling", "program": "dft"}, "notes": ["HSE06's band edges were sought on its k-mesh, at points where the ground state's bands lie at or near their edges, and where its own levels pointed to a narrower gap. So a place that symmetry doesn't fix is usually taken from those bands, and is only rough.", "Coordinates of k are in the reciprocal axes of the conventional cell."], "values": {"band_gap_eV": 4.44, "gap_type": "indirect", "valence_top_at": "near k = (0.33, 0.05, −0.07)", "conduction_bottom_at": "Γ", "least_direct_gap_eV": 4.51, "least_direct_gap_at": "Γ", "band_gap_with_spin_orbit_eV": 4.43}, "structure": {"cell": {"a": 7.077, "b": 9.462, "c": 7.559, "beta": 113.8}, "sites": [["Ba", "4e", 0, 0.3314, 0.25], ["Ga", "4e", 0, 0.6895, 0.25], ["Nb", "4a", 0, 0, 0], ["O", "4e", 0, 0.0541, 0.25], ["O", "8f", 0.089, 0.1971, 0.5991], ["O", "8f", 0.2073, 0.4323, 0.9064]], "relaxed_in": "r²SCAN", "starting_structure": "a calculated one from the Alexandria database"}, "ground_state": {"method": "r²SCAN", "program": "dft", "energy_above_hull_meV_per_atom": 33, "band_gap_eV": 3.42, "magnetic_order": "none"}, "notes_on_the_results": {"notes": ["The gap with spin–orbit coupling is HSE06's, less the 0.01 eV that the coupling takes from the gap in r²SCAN on this structure."], "on_the_method": {"known_error": "In our tests on 35 oxides of early transition metals to which it gave over 4 eV, HSE06's gap was always wider than the measured one, mostly an edge of absorption, by 1.0 eV on average."}}, "run_times": {"this_property": ["HSE06 single point with band energies (16 atoms, 24 k-points, bands at 4 k-points): 21 s on 16 vCPUs (AMD EPYC).", "r²SCAN+SOC single point with band energies (16 atoms, 45 k-points, with a search for the band edges over many further k-points): 21 s on 16 vCPUs (AMD EPYC).", "Together these used 11 vCPU-minutes.", "Of these, the runs added for a study of the band edges with spin–orbit coupling (methods run: r²SCAN+SOC) used 5.6 vCPU-minutes.", "A calculation may also rest on runs that weren't added for it."]}}